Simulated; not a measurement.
{"formula": "Sc2Ir2Zn", "space_group": "C2/c", "property": "orbital make-up of the electronic states", "method": {"name": "r²SCAN, with Löwdin's projections of the states", "program": "our DFT code", "known_error": "In our tests on 61 crystals, our DFT code and VASP agreed within 0.05 eV on a centre and 1 point on a share nine times in ten, but another choice of orbitals often changes a share by 10 to 60% of itself, and typically moves a centre by 0.1 eV, or by 0.3 for an early metal's d and 0.7 for a metal's p."}, "notes": ["Our DFT code projects the states on free atoms' orbitals, made orthogonal by Löwdin's method, and our own script averages over energy, so counts and shares are approximate.", "A shell's centre is the mean energy of the middle 80% of its filled states, over all its element's atoms, and its marks are the means around their 10% and 90% points. Its count includes its share of the bonds, so a formally empty shell has one too.", "In our tests against measurement (in arXiv:1505.05245 and arXiv:2007.11150), r²SCAN put the d states of Zn and Cd 1.6 to 3.2 eV too high.", "Energies are from the Fermi level, and states are counted down to −12 eV, or −17 for Sc 3d and Zn 3d. A shell may have gaps between its marks, so its centre is a mean and needn't be a level. Weight in a distant band can pull a mark far out, and the centre too.", "Densities of states are of both spins, and are converged to about 5%, except beside narrow peaks and in dips. Those at the Fermi level are averaged over about 0.1 eV, so beside a steep edge they take in its tail.", "The rest of the states lies in shells that aren't named, such as most elements' outer s, or in no orbital, as between the atoms. Most metals' empty p shells aren't projected on, so their neighbours' counts and shares take in part of that weight.", "The d shell of Sc is wide enough to take in part of the neighbours' states, so its weight in the filled states and at the Fermi level can be too high.", "These states are calculated without spin–orbit coupling, which would split Ir 5d."], "structure": {"cell": {"a": 9.708, "b": 5.054, "c": 7.659, "beta": 109.18}, "sites": [["Sc", "8f", 0.1458, 0.1571, 0.1488], ["Ir", "8f", 0.1355, 0.3446, 0.5175], ["Zn", "4e", 0, 0.6636, 0.25]], "relaxed_in": "r²SCAN", "starting_structure": "a guess, made by putting other elements into a known structure and scaling its cell"}, "values": {"filled_shells": {"Sc 3d": {"electrons_per_atom": 1.8, "centre_eV": -2.59, "lower_mark_eV": -4.9, "upper_mark_eV": -0.6}, "Ir 5d": {"electrons_per_atom": 8.2, "centre_eV": -2.94, "lower_mark_eV": -4.6, "upper_mark_eV": -1.3}, "Zn 3d": {"electrons_per_atom": 9.9, "centre_eV": -7.29, "lower_mark_eV": -7.5, "upper_mark_eV": -6.8}}, "states_at_the_fermi_level_per_eV_per_atom": 0.35, "mean_states_per_eV_per_atom_in_ranges_from_the_fermi_level": {"−1.5 to 0 eV": 0.56, "−0.3 to 0 eV": 0.32, "0 to 0.3 eV": 0.58, "0 to 1.5 eV": 0.72}, "shares_at_the_fermi_level_percent": {"Sc 3d": 43, "Ir 5d": 28, "Zn 3d": 1, "the rest": 28}, "states_at_the_fermi_level_per_eV_per_atom_of_its_element": {"Sc 3d": 0.38, "Ir 5d": 0.25, "Zn 3d": 0.012}}, "ground_state": {"method": "r²SCAN", "program": "our DFT code", "energy_above_hull_meV_per_atom": 123, "magnetic_order": "none"}, "notes_on_the_results": {"notes": ["Within 1.5 eV of the Fermi level the density of states, per eV and atom and averaged over about 0.1 eV, is highest (0.90) at +1.35 eV. Within 1.5 eV of the Fermi level it is lowest (0.32) at −0.10 eV."]}, "run_times": {"this_property": ["Our DFT code, r²SCAN single point with density of states (10 atoms, 320 k-points, 2,025-point k-mesh for the density of states): 41 s on 16 vCPUs (AMD EPYC)."]}}